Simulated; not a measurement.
{"formula": "SiTe", "space_group": "P-3m1", "property": "electric field gradients and quadrupole couplings", "method": {"name": "r²SCAN+rVV10", "program": "dft", "known_error": "In our tests on 74 crystals, 83 quadrupole couplings of various elements lay typically 10% from the measured ones, and within 25% four times in five, though small ones can be far off."}, "notes": ["The gradients are for atoms at rest. Vzz is the tensor's principal value of largest size. A site's number counts its element's sites in the structure's order.", "Spin–orbit coupling is left out, which can move the gradients at and beside Te. In our tests it moved some heavy elements' by next to nothing, and Bi's in Bi₂Se₃ by over half."], "caution": "Some of these results are doubtful; see the notes after them.", "values": {"sites": {"Si1": {"Vzz_1e21_V_per_m2": -1.42, "asymmetry": 0.0, "Vzz_axis": "along c"}, "Si2": {"Vzz_1e21_V_per_m2": -1.47, "asymmetry": 0.0, "Vzz_axis": "along c"}, "Si3": {"Vzz_1e21_V_per_m2": -1.46, "asymmetry": 0.0, "Vzz_axis": "along c"}, "Te1": {"Vzz_1e21_V_per_m2": -11.6, "asymmetry": 0.0}, "Te2": {"Vzz_1e21_V_per_m2": -11.3, "asymmetry": 0.0}, "Te3": {"Vzz_1e21_V_per_m2": -11.4, "asymmetry": 0.0}}}, "structure": {"cell": {"a": 3.859, "c": 23.974}, "sites": [["Si", "2c", 0, 0, 0.1986], ["Si", "2d", "1/3", "2/3", 0.1347], ["Si", "2d", "1/3", "2/3", 0.4681], ["Te", "2c", 0, 0, 0.4066], ["Te", "2d", "1/3", "2/3", 0.7398], ["Te", "2d", "1/3", "2/3", 0.9269]], "relaxed_in": "r²SCAN+rVV10", "starting_structure": "a calculated one from the Alexandria database"}, "ground_state": {"method": "r²SCAN+rVV10", "program": "dft", "energy_above_hull_meV_per_atom": 133, "magnetic_order": "none"}, "notes_on_the_results": {"notes": ["By Löwdin's projections, Si1's p orbital along the axis of Vzz holds 0.89 electrons, and the two across it 0.82 each on average; Si2's p orbital along the axis of Vzz holds 0.89 electrons, and the two across it 0.82 each on average; Si3's p orbital along the axis of Vzz holds 0.89 electrons, and the two across it 0.82 each on average. These counts move charge from anions to cations, so they compare only between sites with like neighbours, and to about 0.03 electron. In our tests an imbalance of under 0.2 electron followed the gradient poorly.", "At Te1, Te2 and Te3, a coarser mesh of k-points may change the gradient by up to a quarter, or by 0.04 × 10²¹ V/m² where it is small.", "The remaining notes are on the crystal's structure and ground state.", "Another structure of this formula, one from Alexandria in space group Cmc2_1, lies 74 meV per atom below the crystal."]}, "run_times": {"this_property": ["r²SCAN+rVV10 single point with electric field gradients, 2 runs (12 atoms): 11 s (441 k-points) and 16 s (867 k-points) on 16 vCPUs (AMD EPYC).", "r²SCAN+rVV10 single point (12 atoms, 441 k-points): 16 s on 16 vCPUs (AMD EPYC).", "Together these used 11 vCPU-minutes."]}}